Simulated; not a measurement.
{"formula": "Cu2ZnSiSeS3", "space_group": "Cm", "property": "large polarons", "method": {"name": "r²SCAN, by Fröhlich's model and Feynman's solution of it, from the band masses, the Born charges and the vibrations at Γ", "program": "dft", "known_error": "In our tests on six simple semiconductors and halides, the electrons' coupling lay within 20% of the value that follows from measurements in five (listed by Devreese, arXiv:cond-mat/0004497) and was half of it in CuCl (whose measured phonon we took from memory), and holes, edges of d or f bands and compounds of Pb, Bi or Po weren't tested."}, "notes": ["Spin–orbit coupling is left out. Where an edge is made of the levels of Se, other than s levels, it can change that carrier's mass severalfold, and the other values change with the mass.", "Masses are in electron masses, at the polar phonons' energy from each band edge, and α is the Fröhlich coupling. The model leaves out short-range forces, which can trap a carrier whatever its α.", "Here k is in the reciprocal vectors of the cell that is given.", "The remaining notes are on the crystal's structure and ground state.", "r²SCAN puts Cu's and Ag's filled d levels too high, so such a compound's gap is typically 0.6 to 1.1 eV too narrow, and can close."], "caution": "Some of these results are doubtful; see the notes after them.", "structure": {"cell": {"a": 7.52, "b": 7.457, "c": 6.494, "beta": 125}, "sites": [["Cu", "4b", 0, 0.2341, 0], ["Zn", "2a", 0.4942, 0, 0.4802], ["Si", "2a", 0.9834, 0, 0.4815], ["Se", "2a", 0.3543, 0, 0.7406], ["S", "2a", 0.8759, 0, 0.7255], ["S", "4b", 0.3677, 0.2673, 0.2394]], "relaxed_in": "r²SCAN", "starting_structure": "a calculated one from the Open Quantum Materials Database"}, "values": {"electron_frohlich_coupling": 0.326, "electron_polaron_binding_meV": 12, "electron_polaron_mass_m_e": 0.23, "hole_frohlich_coupling": 0.658, "hole_polaron_binding_meV": 24, "hole_polaron_mass_m_e": 0.89, "mean_longitudinal_polar_phonon_meV": 37}, "ground_state": {"method": "r²SCAN", "program": "dft", "energy_above_hull_meV_per_atom": 10, "magnetic_order": "none"}, "notes_on_the_results": {"notes": ["ε∞ is 7.10 and ε₀ is 9.47, and 1/ε∞ − 1/ε₀, as a mean over directions, is 0.0351. The longitudinal polar modes that screen most lie between 20 and 63 meV. One mean stands for them only roughly.", "Electrons, at Γ: the conductivity mass is 0.22, and α uses ⟨√m⟩² = 0.22. Summed over the polar modes, α is 0.33, and with a mean phonon of 37 meV the length √(ħ/2mω) is 21.8 Å. The polaron is bound by 12.0 meV, and its mass is 0.23.", "Holes, at Γ: the conductivity mass is 0.78, and α uses ⟨√m⟩² = 0.86, over 2 bands. Summed over the polar modes, α is 0.66, and with a mean phonon of 36 meV the length √(ħ/2mω) is 11.0 Å. The polaron is bound by 24.2 meV, and its mass is 0.89. With the band's anisotropy, the coupling is taken to add to the polaron's mass as α = 0.76 would in a round band. By direction and band, the masses run from about 0.26 to 4.0 or more, so one mass stands for them only roughly. Another valley at the zone-boundary point k = (0, 1, 0), 0.13 eV further from the gap, is left out.", "With so narrow a calculated gap, ε∞ and a light band's mass can be far off, and the polarons' values with them."]}, "run_times": {"this_property": ["r²SCAN DFPT Γ-point phonons, permittivity and Born charges with their ground state (8 atoms, 147 k-points, further k-points of its own for the field's response): 67 s on 16 vCPUs (AMD EPYC).", "r²SCAN single point with band energies, 4 runs (8 atoms, 75 k-points): from 9 s (bands at 20 k-points) to 18 s (bands at 105 k-points) on 4 vCPUs (AMD EPYC), summing to 49 s.", "Together these used 21 vCPU-minutes."]}}